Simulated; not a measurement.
{"formula": "Si3PH9", "space_group": "P2_1/c", "property": "effective masses", "method": {"name": "r²SCAN+rVV10 without spin–orbit coupling or phonons, as the bare bands' conductivity masses, averaged over each edge's carriers at 300 K", "program": "The DFT code and BoltzTraP2 26.3.1", "known_error": "We have no test on crystals of molecules, whose masses depend strongly on the functional, and whose real carriers often hop as small polarons."}, "notes": ["A carrier's mass is the harmonic mean over directions.", "The distance to the next band is the least at one k-point, among the states within 0.1 eV of the edge.", "Coordinates of k are in the reciprocal axes of the conventional cell.", "The remaining notes are on the crystal's structure and ground state.", "In a crystal of molecules, the gap in r²SCAN+rVV10 was typically 35 to 45% narrower than by G₀W₀ in our tests."], "structure": {"cell": {"a": 5.958, "b": 12.574, "c": 9.425, "beta": 93.57}, "sites": [["Si", "4e", 0.1026, 0.1142, 0.3361], ["Si", "4e", 0.2934, 0.7189, 0.3808], ["Si", "4e", 0.3038, 0.0437, 0.8014], ["P", "4e", 0.2761, 0.6131, 0.1874], ["H", "4e", 0.143, 0.0529, 0.9154], ["H", "4e", 0.1543, 0.6768, 0.4937], ["H", "4e", 0.1746, 0.2138, 0.4098], ["H", "4e", 0.1823, 0.0207, 0.4215], ["H", "4e", 0.1999, 0.11, 0.1947], ["H", "4e", 0.2067, 0.6752, 0.8335], ["H", "4e", 0.2567, 0.1294, 0.6953], ["H", "4e", 0.4631, 0.556, 0.6352], ["H", "4e", 0.469, 0.2275, 0.0642]], "relaxed_in": "r²SCAN+rVV10", "starting_structure": "a calculated one from the Materials Project"}, "values": {"electron_mass_mₑ": 1.5, "electron_masses_by_direction_mₑ": {"at 18° from the normal to the bc plane": 0.95, "along b": 1.6, "at 18° from c": 3.2}, "electron_density_of_states_mass_mₑ": 2.7, "effective_density_of_conduction_states_at_300_K_per_cm3": 1.1e+20, "conduction_bottom_at": "near k = (0, 0.17, 0)", "distance_to_the_next_conduction_band_eV": 0.0, "hole_mass_mₑ": 2.1, "hole_masses_by_direction_mₑ": {"at 8° from a": 1.2, "at 8° from the normal to the ab plane": 3.0, "along b": 3.5}, "hole_density_of_states_mass_mₑ": 2.6, "effective_density_of_valence_states_at_300_K_per_cm3": 1.1e+20, "valence_top_at": "zone-boundary point k = (0.5, 0, 0)", "distance_to_the_next_valence_band_eV": 0.0}, "ground_state": {"method": "r²SCAN+rVV10", "program": "dft", "energy_above_hull_meV_per_atom": 8, "magnetic_order": "none"}, "run_times": {"this_property": ["r²SCAN+rVV10 single point with band energies, 7 runs (52 atoms, 20 k-points): from 7 s (bands at 2 k-points) to 45 s (bands at 320 k-points) on 16 vCPUs (AMD EPYC), summing to 2.9 min.", "BoltzTraP2, band interpolation and Boltzmann transport (52 atoms, 10 bands, 614 irreducible k-points): 26 s on 4 vCPUs (AMD EPYC).", "Together these used 48 vCPU-minutes."]}}